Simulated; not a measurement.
{"formula": "Na2CaHgF6", "space_group": "R3", "property": "band gap", "method": {"name": "HSE06, without phonons or spin–orbit coupling, but for the values that name the coupling", "program": "dft"}, "notes": ["HSE06's band edges were sought on its k-mesh, at points where the ground state's bands lie at or near their edges, and where its own levels pointed to a narrower gap. So a place that symmetry doesn't fix is usually taken from those bands, and is only rough.", "The change that spin–orbit coupling makes to the gap is from HSE06 made self-consistent with it.", "Coordinates of k are in the reciprocal axes of the conventional cell."], "structure": {"cell": {"a": 5.801, "c": 15.085}, "sites": [["Na", "3a", 0, 0, 0], ["Na", "3a", 0, 0, 0.4969], ["Ca", "3a", 0, 0, 0.7095], ["Hg", "3a", 0, 0, 0.2124], ["F", "9b", 0.0376, 0.672, 0.7715], ["F", "9b", 0.0422, 0.3771, 0.2732]], "relaxed_in": "r²SCAN", "starting_structure": "a calculated one from the Alexandria database"}, "values": {"band_gap_eV": 5.13, "gap_type": "indirect", "valence_top_at": "near k = (0, 0, 0.86)", "conduction_bottom_at": "Γ", "least_direct_gap_eV": 5.24, "least_direct_gap_at": "near k = (0, 0, 0.14)", "band_gap_with_spin_orbit_eV": 5.0, "least_direct_gap_with_spin_orbit_eV": 5.11}, "ground_state": {"method": "r²SCAN", "program": "dft", "energy_above_hull_meV_per_atom": 38, "band_gap_eV": 3.74, "band_gap_with_spin_orbit_eV": 3.61, "magnetic_order": "none"}, "notes_on_the_results": {"on_the_method": {"known_error": "In our tests on ten ionic halides to which it gave 4 to 6 eV, HSE06 was 1.1 to 2.6 eV narrower than the measured band gap."}}, "run_times": {"this_property": ["HSE06 single point with band energies, 2 runs (10 atoms): 19 s (3×3×3 k-mesh, bands at 2 k-points) and 20 s (50 k-points, bands at 4 k-points) on 16 vCPUs (Intel Xeon).", "HSE06+SOC single point with band energies (10 atoms, 3×3×3 k-mesh, bands at 2 k-points): 2.9 min on 16 vCPUs (Intel Xeon).", "Together these used 57 vCPU-minutes."]}}